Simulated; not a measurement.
{"formula": "Sc4Ge2Sb", "space_group": "I-42d", "property": "plasma frequency and Fermi velocity", "method": {"name": "r²SCAN", "program": "The DFT code and BoltzTraP2 26.3.1", "known_error": "In our tests on 28 metals, its plasma frequencies missed the measured ones by 13% in the median and were mostly too high, most of all in the magnets Fe and FeSn, at 1.7 and 2.6 times the measured."}, "notes": ["BoltzTraP2 interpolated the bands from 75 irreducible k-points. The sums over the Fermi surface are at 300 K, without spin–orbit coupling. The plasma frequency is Drude's, unscreened. All electrons are taken to have one mean free path λ, which isn't calculated. Correlations that make electrons heavier are left out.", "These are the figures of the magnetic order that is given, and can change much with that order."], "caution": "The crystal's structure or ground state is in some doubt; see the notes after the results.", "values": {"plasma_frequency_eV": 1.45, "rms_fermi_velocity_1e5_m_per_s": 1.63, "resistivity_times_mean_free_path_1e-16_ohm_m2": 42.6, "lowest_plasma_frequency_eV": 1.44, "highest_plasma_frequency_eV": 1.47, "resistivity_times_mean_free_path_along_best_axis_1e-16_ohm_m2": 41.3, "resistivity_times_mean_free_path_along_worst_axis_1e-16_ohm_m2": 43.3, "spin_polarisation_of_current_percent": 80}, "structure": {"cell": {"a": 8.465, "c": 8.305}, "sites": [["Sc", "16e", 0.0722, 0.1717, 0.3154], ["Ge", "8d", 0.3681, 0.25, 0.125], ["Sb", "4a", 0, 0, 0]], "relaxed_in": "r²SCAN", "starting_structure": "a calculated one from the Alexandria database"}, "ground_state": {"method": "r²SCAN", "program": "dft", "energy_above_hull_meV_per_atom": 49, "magnetic_order": "ferromagnetic"}, "notes_on_the_results": {"notes": ["The plasma frequency is 1.44 eV in the ab plane and 1.47 along c, with a root mean square of 1.45.", "The resistivity times λ is 43.3 × 10⁻¹⁶ Ω m² in the ab plane and 41.3 along c, with a harmonic mean of 42.6.", "The mean plasma frequency is 1.38 eV for the majority spin and 0.45 eV for the minority spin, which add in squares. In these sums the two spins have 0.63 and 0.02 states per eV and atom, with root-mean-square velocities of 1.57 and 2.90 × 10⁵ m/s. With one relaxation time, the current's spin polarisation is 80%, in favour of the majority spin.", "The remaining notes are on the crystal's structure and ground state.", "DFT often gives a metal weak moments that the real one lacks, so this one's may not be real."]}, "run_times": {"this_property": ["r²SCAN single point with band energies, 3 runs (14 atoms, 7×7×7 k-mesh, spin-polarised): from 21 s (bands at 36 k-points) to 62 s (bands at 75 k-points) on 16 vCPUs, summing to 2.4 min.", "BoltzTraP2, band interpolation and Boltzmann transport, 2 runs (14 atoms, 18 bands): 4 s (36 irreducible k-points) and 4 s (75 irreducible k-points) on 4 vCPUs (Intel Xeon).", "Together these used 38 vCPU-minutes."]}}